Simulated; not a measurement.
{"material": "amorphous SiO₂/largely crystalline HfO₂ with an oxide layer of 50% Na and 50% Nb", "family": "dipole layers between amorphous silica and largely crystalline hafnia", "design": {"dopant": "Na", "codopant": "Nb", "share": 50}, "added_cations_1e14_per_cm2": {"Na": 3.63, "Nb": 3.63}, "method": "Learned potentials made this structure. NEP89 quenched the two films, and PET-MAD relaxed them, and then, with every mass set to 25 u, melted the middle of the stack at 5000 K, held it at 3200 K for 4.5 ps, cooled it to 1400 K in 9 ps and then to 100 K, and relaxed it. r²SCAN at 500 eV (PAW, Γ point, dipole correction) then relaxed it for up to 12 steps, towards 0.12 eV/Å. Atoms tagged 0 stayed where the potentials put them, and those tagged 2 moved as one body. The undoped stacks' and crystalline oxides' values were calculated beforehand in the DFT code, with the same PAW files. A threshold shift is the vacuum step of a blank, which is the same stack with a layer of HfO₂, less this stack's.", "check_against_measurements": "This method missed its check: for six elements, differences between mean shifts were 0.32 V off, where 0.25 was allowed and predicting no change gives 0.44. That supports a large change's direction, and not its size. The other quantities are unchecked. No measured shift was compared for Na. No measured shift was compared for Nb.", "limits": "There is no silicon channel, gate metal or fixed charge, and the layer was put at the interface by hand. The potentials have no explicit long-range electrostatics. PET-MAD's energies favour large dipoles more than r²SCAN's do, so it probably exaggerates differences between layers. The slab's free faces can set its gap. The melt's height is fixed by an assumed volume for each oxide, which the added thickness mostly repeats.", "note": "This is one small glass. Its step scatters from glass to glass by 0.6 to 1.2 V, depending on the layer, so only the mean of many is a prediction. A state's shares are as the DFT code divides it among the atoms, and another division would give other shares.", "zero_of_the_shifts": "The blank only adds HfO₂ to HfO₂, which should shift nothing, yet its vacuum step lies 0.26 ± 0.05 V from that of the stack with no layer, for an unknown cause. So the zero of these shifts is unsure by about that much, and those from the blank were mostly more negative than the measured ones.", "threshold_shift_of_all_cells_V": {"mean": -1.181, "standard_error": 0.086, "cells": 126, "mean_from_the_stack_with_no_layer": -0.92}, "r2SCAN": {"vacuum_step_hafnia_less_silica_eV": -0.507, "slab_gap_eV": 3.394, "highest_filled_state_shares": {"O": 0.95, "Si": 0.0, "Hf": 0.05, "Nb": 0.0, "Na": 0.0}, "lowest_empty_state_shares": {"O": 0.34, "Si": 0.01, "Hf": 0.02, "Nb": 0.63, "Na": 0.0}, "threshold_shift_V": -1.315, "largest_force_left_eV_per_angstrom": 0.079, "dopants": {"Na": {"effective_coordination_number": 4.5, "oxygen_bond_angstrom": 2.403, "share_of_its_oxygens_on_Si": 0.35, "share_of_its_oxygens_on_Hf": 0.55}, "Nb": {"effective_coordination_number": 4.72, "oxygen_bond_angstrom": 1.926, "share_of_its_oxygens_on_Si": 0.26, "share_of_its_oxygens_on_Hf": 0.68}}, "Si_O_Si_bridges": 44, "oxygens_on_one_Si": 8, "O_O_bonds": 0}, "structure_from_the_learned_potentials": {"cell_angstrom": [10.5, 10.5, 29.0], "elements": "O O Si O O O O O O Si Si Si Si O O Si O Si O O O Si Si O O Si O O Si O O O O Si O Si Si O O Si O O O O O O O O Si O O O Si O O O O Si Si Si Si O Si Si O O O O O Si O O Hf O O Hf O Hf Hf O O O Hf Hf O O Hf O Hf O Hf O O O Hf O Hf O O O O O Hf O O O O O O O O O O O O O O O O Hf O O Hf Hf O O O Hf O O Hf Hf O O O Hf O O Hf Hf O Hf Hf Hf Nb Na Na O O O Nb O Na Na O O Nb O O Nb O O O O", "tags": "11001001010010001110111011101010100111100110100101100101011000010011101021212121212121112222221211111221222211121111211111121122221122221221212211111111111111111111", "positions_angstrom": [[0.736, 3.627, 12.764], [4.538, 8.308, 9.951], [0.344, 5.976, 6.239], [9.718, 9.804, 5.427], [4.781, 1.689, 10.148], [4.152, 6.838, 7.926], [7.251, 0.693, 5.312], [2.302, 2.263, 9.794], [0.529, 8.757, 7.546], [6.902, 10.231, 11.432], [0.458, 9.596, 8.918], [3.5, 6.407, 6.498], [1.325, 4.435, 14.058], [6.832, 5.11, 6.789], [0.654, 3.058, 7.97], [5.507, 4.121, 6.657], [6.946, 10.318, 9.81], [9.547, 8.772, 11.266], [7.96, 5.671, 9.19], [6.113, 8.684, 7.931], [2.549, 0.14, 11.856], [5.427, 3.157, 9.685], [8.693, 5.831, 10.642], [4.323, 5.068, 6.042], [0.473, 8.933, 12.101], [1.952, 9.206, 11.425], [5.153, 5.255, 14.463], [5.189, 3.599, 8.165], [0.829, 2.07, 9.224], [5.562, 2.706, 5.785], [7.752, 5.715, 11.926], [8.28, 10.356, 7.515], [6.899, 1.196, 12.118], [6.818, 10.139, 8.198], [4.544, 0.043, 5.395], [2.801, 1.041, 13.201], [3.499, 2.474, 10.807], [5.609, 9.415, 11.978], [9.659, 9.517, 9.841], [5.759, 1.071, 5.948], [3.595, 9.379, 7.546], [5.302, 6.792, 12.205], [6.91, 3.204, 10.336], [9.48, 6.137, 7.168], [3.186, 2.434, 12.4], [8.721, 3.647, 7.519], [3.735, 7.748, 5.536], [1.73, 9.113, 9.832], [0.486, 8.895, 5.912], [10.405, 2.241, 10.544], [9.436, 7.241, 10.837], [1.92, 6.02, 6.716], [4.563, 8.34, 8.35], [8.738, 2.931, 12.388], [1.916, 9.595, 5.467], [4.221, 3.949, 10.531], [0.292, 7.362, 5.342], [4.707, 8.123, 11.554], [7.146, 2.81, 11.944], [8.717, 0.44, 6.043], [3.476, 9.358, 5.917], [0.119, 4.393, 5.76], [10.071, 3.192, 6.754], [10.088, 3.399, 11.631], [9.642, 1.796, 6.042], [0.574, 0.648, 8.542], [3.095, 8.196, 12.013], [1.502, 0.882, 14.11], [6.293, 3.756, 12.868], [8.234, 5.179, 7.656], [8.25, 9.426, 11.976], [5.866, 0.78, 7.545], [6.5, 5.874, 22.162], [7.931, 6.186, 17.636], [4.751, 6.988, 21.871], [8.099, 6.939, 19.444], [6.499, 4.501, 23.634], [4.904, 4.649, 19.399], [1.252, 3.211, 23.262], [1.266, 10.427, 18.035], [3.002, 4.502, 23.633], [6.743, 8.536, 19.688], [8.251, 8.461, 23.258], [3.734, 5.247, 15.783], [1.254, 9.716, 21.675], [2.329, 3.62, 15.159], [0.826, 9.383, 19.659], [1.306, 7.492, 18.932], [3.0, 5.874, 22.159], [3.0, 9.751, 23.634], [10.001, 0.628, 22.158], [10.001, 4.504, 23.635], [3.001, 2.061, 23.688], [6.501, 7.311, 23.687], [0.953, 3.518, 16.725], [1.252, 4.465, 21.678], [8.058, 8.889, 15.648], [9.864, 5.8, 20.025], [8.116, 9.09, 17.566], [4.86, 0.289, 17.945], [9.517, 8.462, 19.65], [8.249, 4.466, 21.679], [8.251, 3.21, 23.261], [2.947, 1.144, 16.494], [10.001, 2.063, 23.686], [3.0, 7.31, 23.684], [4.751, 1.739, 21.871], [10.001, 7.314, 23.686], [4.393, 2.624, 19.086], [7.995, 1.264, 18.131], [3.91, 8.268, 18.51], [8.249, 9.715, 21.674], [6.411, 0.598, 19.98], [1.715, 3.147, 18.563], [1.607, 8.848, 15.918], [3.017, 0.123, 20.024], [8.25, 6.99, 21.87], [3.072, 5.523, 19.974], [10.106, 4.673, 17.664], [8.222, 10.074, 19.342], [10.452, 1.949, 16.343], [6.444, 5.894, 20.057], [2.842, 1.431, 18.487], [6.5, 0.625, 22.161], [3.732, 7.176, 15.785], [4.663, 4.942, 17.486], [10.0, 9.754, 23.627], [1.252, 8.461, 23.258], [4.75, 9.712, 21.677], [1.252, 1.742, 21.871], [0.799, 0.166, 15.855], [1.211, 5.458, 19.178], [4.752, 4.463, 21.676], [6.502, 2.061, 23.687], [6.502, 9.752, 23.633], [4.751, 8.458, 23.26], [9.452, 10.17, 15.17], [8.251, 1.742, 21.87], [3.0, 0.625, 22.162], [2.518, 7.709, 17.23], [1.25, 6.991, 21.869], [4.94, 9.465, 19.586], [10.0, 5.876, 22.162], [4.752, 3.21, 23.26], [4.854, 0.649, 15.871], [8.931, 3.416, 19.67], [2.188, 7.784, 14.056], [7.878, 4.938, 14.947], [6.198, 9.934, 15.565], [7.152, 7.442, 14.345], [6.283, 1.916, 18.368], [9.49, 7.316, 15.698], [8.82, 2.045, 14.659], [3.993, 4.922, 12.474], [4.121, 0.686, 14.098], [9.982, 0.43, 20.05], [9.036, 5.64, 16.199], [6.736, 3.534, 19.033], [9.884, 4.733, 10.757], [6.656, 5.854, 13.524], [2.003, 5.65, 17.211], [0.062, 4.649, 15.091], [2.277, 5.655, 13.769], [5.824, 2.136, 16.397]]}, "structure_after_r2SCAN": {"cell_angstrom": [10.5, 10.5, 29.0], "elements": "O O Si O O O O O O Si Si Si Si O O Si O Si O O O Si Si O O Si O O Si O O O O Si O Si Si O O Si O O O O O O O O Si O O O Si O O O O Si Si Si Si O Si Si O O O O O Si O O Hf O O Hf O Hf Hf O O O Hf Hf O O Hf O Hf O Hf O O O Hf O Hf O O O O O Hf O O O O O O O O O O O O O O O O Hf O O Hf Hf O O O Hf O O Hf Hf O O O Hf O O Hf Hf O Hf Hf Hf Nb Na Na O O O Nb O Na Na O O Nb O O Nb O O O O", "tags": "11001001010010001110111011101010100111100110100101100101011000010011101021212121212121112222221211111221222211121111211111121122221122221221212211111111111111111111", "positions_angstrom": [[0.522, 3.702, 12.606], [4.462, 8.369, 9.938], [0.344, 5.976, 6.239], [9.718, 9.804, 5.427], [4.615, 1.718, 10.173], [4.152, 6.838, 7.926], [7.251, 0.693, 5.312], [2.162, 2.401, 9.856], [0.529, 8.757, 7.546], [6.84, 10.207, 11.424], [0.458, 9.596, 8.918], [3.5, 6.407, 6.498], [0.835, 4.559, 13.949], [6.832, 5.11, 6.789], [0.654, 3.058, 7.97], [5.507, 4.121, 6.657], [6.904, 10.325, 9.806], [9.448, 8.724, 11.243], [7.819, 5.71, 9.137], [6.113, 8.684, 7.931], [2.185, 0.238, 11.735], [5.299, 3.166, 9.698], [8.44, 5.799, 10.645], [4.323, 5.068, 6.042], [0.386, 8.81, 12.06], [1.831, 9.219, 11.387], [4.576, 5.21, 14.228], [5.189, 3.599, 8.165], [0.745, 2.08, 9.235], [5.562, 2.706, 5.785], [7.447, 5.605, 11.878], [8.28, 10.356, 7.515], [6.742, 1.152, 12.117], [6.818, 10.139, 8.198], [4.544, 0.043, 5.395], [2.306, 1.108, 13.12], [3.368, 2.536, 10.868], [5.582, 9.359, 11.991], [9.642, 9.439, 9.809], [5.759, 1.071, 5.948], [3.595, 9.379, 7.546], [5.073, 6.738, 12.078], [6.78, 3.176, 10.342], [9.48, 6.137, 7.168], [2.939, 2.472, 12.424], [8.721, 3.647, 7.519], [3.735, 7.748, 5.536], [1.709, 9.049, 9.798], [0.486, 8.895, 5.912], [10.207, 2.207, 10.467], [9.186, 7.197, 10.903], [1.92, 6.02, 6.716], [4.563, 8.34, 8.35], [8.554, 2.91, 12.357], [1.916, 9.595, 5.467], [4.126, 3.991, 10.561], [0.292, 7.362, 5.342], [4.607, 8.152, 11.532], [6.986, 2.75, 11.933], [8.717, 0.44, 6.043], [3.476, 9.358, 5.917], [0.119, 4.393, 5.76], [10.071, 3.192, 6.754], [9.858, 3.369, 11.541], [9.642, 1.796, 6.042], [0.574, 0.648, 8.542], [3.018, 8.312, 12.027], [0.922, 0.986, 13.896], [6.072, 3.596, 12.904], [8.234, 5.179, 7.656], [8.201, 9.452, 11.953], [5.866, 0.78, 7.545], [5.608, 5.746, 22.018], [7.216, 6.167, 17.478], [3.859, 6.86, 21.727], [7.263, 6.836, 19.335], [5.607, 4.373, 23.49], [4.046, 4.557, 19.277], [0.361, 3.083, 23.118], [0.422, 10.402, 17.842], [2.11, 4.374, 23.489], [5.89, 8.442, 19.465], [7.36, 8.333, 23.114], [3.186, 5.301, 15.62], [0.362, 9.588, 21.531], [1.8, 3.703, 15.03], [-0.01, 9.341, 19.482], [0.428, 7.451, 18.712], [2.108, 5.746, 22.016], [2.109, 9.623, 23.49], [9.109, 0.5, 22.014], [9.109, 4.376, 23.491], [2.11, 1.933, 23.545], [5.61, 7.183, 23.543], [0.345, 3.549, 16.508], [0.361, 4.337, 21.534], [7.47, 8.842, 15.533], [9.005, 5.68, 19.862], [7.423, 9.115, 17.421], [4.045, 0.157, 17.817], [8.671, 8.368, 19.543], [7.358, 4.338, 21.535], [7.36, 3.082, 23.118], [2.194, 1.162, 16.359], [9.109, 1.934, 23.542], [2.108, 7.182, 23.54], [3.859, 1.611, 21.728], [9.109, 7.186, 23.542], [3.569, 2.531, 18.943], [7.194, 1.247, 18.092], [2.992, 8.18, 18.441], [7.358, 9.587, 21.53], [5.541, 0.493, 19.854], [0.933, 3.115, 18.388], [1.01, 8.933, 15.688], [2.116, 0.038, 19.875], [7.359, 6.862, 21.726], [2.211, 5.439, 19.828], [9.424, 4.68, 17.455], [7.381, 9.985, 19.222], [9.788, 2.024, 16.094], [5.572, 5.81, 19.91], [1.987, 1.37, 18.332], [5.609, 0.497, 22.017], [3.137, 7.221, 15.755], [3.971, 4.859, 17.352], [9.108, 9.626, 23.484], [0.36, 8.333, 23.114], [3.859, 9.584, 21.533], [0.361, 1.614, 21.727], [0.142, 0.229, 15.632], [0.373, 5.448, 18.998], [3.86, 4.335, 21.532], [5.61, 1.933, 23.544], [5.61, 9.624, 23.489], [3.86, 8.33, 23.116], [8.794, 10.168, 15.029], [7.359, 1.614, 21.726], [2.109, 0.497, 22.018], [1.706, 7.678, 17.035], [0.359, 6.863, 21.725], [4.085, 9.354, 19.456], [9.108, 5.748, 22.018], [3.86, 3.082, 23.116], [4.178, 0.49, 15.82], [8.122, 3.263, 19.556], [1.812, 7.936, 13.929], [7.331, 4.707, 14.914], [5.546, 9.827, 15.479], [6.735, 7.194, 14.367], [5.462, 1.855, 18.295], [8.99, 7.363, 15.744], [7.789, 2.227, 14.912], [3.313, 5.333, 12.175], [3.513, 0.534, 14.039], [9.138, 0.344, 19.906], [8.398, 5.68, 16.098], [5.906, 3.458, 18.976], [9.62, 4.692, 10.662], [6.231, 5.64, 13.447], [1.312, 5.632, 17.034], [-0.486, 4.752, 14.884], [1.766, 5.811, 13.707], [5.116, 2.013, 16.295]]}, "run_times": ["melt and quench of 2 cells with the learned potential PET-MAD, 64 runs (164 atoms): 2,143 to 8,063 s each on 4 vCPUs (AMD EPYC, Intel Xeon).", "r²SCAN relaxation, 127 runs (164 atoms): 98 to 1,112 s each on 16 vCPUs (AMD EPYC, Intel Xeon).", "HSE06 single point, 3 runs (164 atoms): 463 to 929 s each on 16 vCPUs (AMD EPYC, Intel Xeon)."]}